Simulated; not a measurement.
{"material": "Rh on ZnSe(001)", "family": "semiconductors under one contact", "design": {"semiconductor": "ZnSe", "face": "(001)", "contact": "Rh"}, "name": "Rh on ZnSe(001)", "semiconductor": "ZnSe", "semiconductor_face": "(001)", "contact": "Rh", "contact_structure": "fcc", "contact_space_group": "Fm-3m", "spin": "none, so any magnetic order is left out", "terminating_element": null, "segregated_element": null, "method": "Periodic cells of alternating semiconductor and contact, each with two interfaces and its own orientation of the contact, which takes the strain. The learned potential PET-MAD chose each cell's endings and arrangement. Our DFT code then relaxed all but the semiconductor's middle in r²SCAN (PAW, 480 eV). A barrier joins r²SCAN's Fermi level to the bulk's HSE06 band edges through the electrostatic potential in that middle, with spin–orbit coupling in the valence edge. It and the interface energy are means of the cell's two interfaces. The interface energy is against the bulk semiconductor and the strained contact, whose strain energy is the learned potential's, at the chemical potentials given, which are in the middle of any range that is left free, and against the pure element for any added atoms. That with no reservoir has each cell at the potentials that favour it least, of those that the two crystals allow. A relaxation has settled once its forces are under 0.12 eV/Å and the next step promises under 0.03 eV, or once they are under 0.35 eV/Å and two steps have gained under 0.03 eV.", "check_against_measurements": {"summary": "The calculated electron barriers were compared with 84 published values, for cleanly laid metals and a few silicides on 16 semiconductors, and their difference between two semiconductors under one contact was 0.42 eV off (root mean square), or 0.38 eV without two partly finished cases. Diamond, SiC, GaN and ZnO were then set aside, as their barriers had been 0.6 to 1.2 eV off in separate checks of changing the contact, and on the other eleven it was 0.30 eV off, against 0.58 eV for predicting none, with barriers that were 0.16 eV too low on average, and nearly 0.4 eV on ZnS, ZnTe and CdTe. The difference between two contacts on one III–V crystal was worse than predicting none, and so was that between two nitrides or other such compounds on Si or Ge. On Ge, counting a later comparison, six of the seven contacts that were calculated under 0.35 eV measure 0.49 to 0.60. The ordered alloys, InAs, GaSb, AlSb, AlP, BP, BAs, BeTe, CdSe, the polar faces of CdS, compound contacts on any of these but Si and Ge, hole barriers, interface energies and the effect of changing the face are unchecked.", "properties": {"electron barrier": {"bar": "missed, with an error in a change of 0.42 eV, against a bar of 0.40 and 1.50 for predicting no change, once two partly finished cases are counted", "least_change_taken_as_resolved": "0.45 eV"}}, "failed": {"a barrier's change between two contacts on one III–V crystal": "an error in a change of 0.22 eV, against a bar of 0.40 and 0.17 for predicting no change", "a barrier's change between two nitrides or other such compounds on Si or Ge": "an error in a change of 0.36 eV, against a bar of 0.40 and 0.26 for predicting no change"}}, "notes": ["every interface is clean and at 0 K; the search lets the outer 3 to 4 Å of each crystal mix, which for a reactive metal can take up most or all of the contact, as that may be only 11 Å thick", "the search is short and can miss the lowest arrangement, and the barriers have no image lowering or band bending", "the k-mesh is shifted to leave out the zone's centre, so states at a band's very edge aren't sampled; a negative barrier means that the Fermi level lies in the band, and its size is rough", "VASP supplied the band edges' small steps from the k-mesh to the true extrema, and the spin–orbit shift"], "caution": "Some of these results are doubtful; see the notes after them.", "electron_barrier_eV": 1.7, "hole_barrier_eV": 0.59, "hse06_band_gap_eV": 2.29, "interface_energy_J_per_m2": 1.32, "interface_energy_with_no_reservoir_J_per_m2": 1.79, "values_are": "means over the cells", "cells_without_a_result": 0, "barrier_standard_error_eV": 0.08, "barrier_standard_error_is": "from the 0.14 eV by which such a contact's cells usually scatter", "chemical_potentials_against_the_elements_eV": {"Zn": -0.85, "Se": -0.85, "Rh": 0.0}, "cells": [{"contact_face": "(100)", "contact_strains_percent": [-0.6, -0.6], "area_angstrom2": 64.2, "formula": "Rh64Se35Zn30", "electron_barrier_eV": 1.63, "hole_barrier_eV": 0.66, "interface_energy_J_per_m2": 1.28, "rough_electron_barriers_at_the_semiconductors_upper_and_lower_faces_from_the_field_in_its_middle_eV": [1.54, 1.71], "k_mesh": [4, 4, 1], "largest_force_eV_per_angstrom": 0.057, "relaxation_settled": true, "thickest_mixed_layer_angstrom": 0.6, "contact_atoms": 64, "contact_atoms_over_3.6_angstrom_from_the_semiconductors": 40, "structure_from_the_learned_potential": {"lattice_angstrom": [[8.015, 0.0, 0.0], [0.0, 8.015, 0.0], [3.712, 3.769, 36.82]], "species": ["Rh", "Rh", "Rh", "Rh", "Rh", "Rh", "Rh", "Rh", "Rh", "Rh", "Rh", "Rh", "Rh", "Rh", "Rh", "Rh", "Rh", "Rh", "Se", "Se", "Se", "Zn", "Se", "Zn", "Zn", "Se", "Se", "Se", "Se", "Zn", "Zn", "Zn", "Zn", "Se", "Se", "Se", "Se", "Zn", "Zn", "Zn", "Zn", "Se", "Se", "Se", "Se", "Zn", "Zn", "Zn", "Zn", "Se", "Se", "Se", "Se", "Zn", "Zn", "Zn", "Zn", "Se", "Se", "Se", "Se", "Zn", "Zn", "Zn", "Zn", "Se", "Se", "Se", "Se", "Zn", "Zn", "Zn", "Zn", "Se", "Se", "Se", "Se", "Rh", "Zn", "Zn", "Zn", "Se", "Se", "Se", "Rh", "Rh", "Rh", "Rh", "Rh", "Rh", "Rh", "Rh", "Rh", "Rh", "Rh", "Rh", "Rh", "Rh", "Rh", "Rh", "Rh", "Rh", "Rh", "Rh", "Rh", "Rh", "Rh", "Rh", "Rh", "Rh", "Rh", "Rh", "Rh", "Rh", "Rh", "Rh", "Rh", "Rh", "Rh", "Rh", "Rh", "Rh", "Rh", "Rh", "Rh", "Rh", "Rh", "Rh", "Rh"], "cartesian_positions_angstrom": [[1.528, 7.845, -14.913], [4.214, 7.827, -14.856], [4.219, 5.14, -14.829], [6.893, 7.814, -14.847], [4.222, 2.509, -14.818], [1.533, 2.481, -14.819], [6.875, 2.49, -14.811], [1.521, 5.121, -14.812], [6.863, 5.122, -14.798], [2.836, 6.523, -13.022], [0.239, 6.515, -12.996], [2.847, 1.102, -13.008], [0.204, 1.082, -12.992], [5.564, 1.129, -12.99], [2.857, 3.809, -12.84], [5.549, 6.528, -12.862], [0.201, 3.791, -12.785], [5.513, 3.862, -12.626], [7.091, 5.354, -11.324], [3.978, 5.405, -11.319], [4.156, 2.2, -11.303], [1.612, 7.701, -11.1], [0.112, 2.237, -10.921], [1.99, 2.211, -9.276], [6.153, 2.032, -9.322], [2.004, 7.948, -8.647], [6.012, 7.808, -8.654], [2.037, 4.34, -8.417], [5.986, 4.16, -8.397], [7.934, 7.988, -7.154], [4.122, 7.969, -7.149], [0.009, 4.033, -7.063], [4.003, 4.007, -7.02], [4.006, 6.038, -5.636], [3.995, 1.951, -5.682], [0.003, 6.043, -5.646], [0.009, 1.978, -5.691], [6.011, 2.004, -4.25], [6.011, 6.011, -4.25], [2.004, 2.004, -4.25], [2.004, 6.011, -4.25], [6.011, 4.007, -2.834], [6.011, 8.014, -2.834], [2.004, 4.007, -2.834], [2.004, 8.014, -2.834], [0.0, 8.014, -1.417], [0.0, 4.007, -1.417], [4.007, 8.014, -1.417], [4.007, 4.007, -1.417], [0.0, 2.004, 0.0], [0.0, 6.011, 0.0], [4.007, 2.004, 0.0], [4.007, 6.011, 0.0], [2.004, 6.011, 1.417], [2.004, 2.004, 1.417], [6.011, 6.011, 1.417], [6.011, 2.004, 1.417], [2.004, 8.014, 2.834], [2.004, 4.007, 2.834], [6.011, 8.014, 2.834], [6.011, 4.007, 2.834], [4.007, 4.007, 4.25], [4.007, 8.014, 4.25], [0.0, 4.007, 4.25], [0.0, 0.0, 4.25], [4.042, 5.99, 5.711], [4.0, 2.02, 5.647], [0.021, 6.015, 5.702], [-0.004, 1.999, 5.622], [6.022, 1.927, 7.05], [1.993, 1.906, 7.038], [6.057, 6.196, 7.182], [2.05, 6.049, 7.141], [5.823, 0.118, 8.55], [6.163, 3.961, 8.47], [1.788, 3.915, 8.47], [1.893, 0.026, 8.516], [7.962, 3.67, 10.236], [3.062, 0.745, 10.466], [5.219, 3.337, 10.568], [2.644, 3.567, 10.641], [7.815, 1.205, 10.712], [0.12, 6.092, 10.804], [4.974, 6.317, 10.875], [6.597, 7.612, 12.269], [6.572, 4.936, 12.316], [1.257, 2.211, 12.376], [1.279, 7.584, 12.412], [3.917, 2.207, 12.413], [3.897, 4.877, 12.463], [6.581, 2.271, 12.447], [1.278, 4.874, 12.484], [3.892, 7.588, 12.536], [5.26, 0.921, 14.32], [2.56, 0.935, 14.34], [7.923, 3.57, 14.336], [5.236, 3.583, 14.346], [5.286, 6.234, 14.348], [7.928, 0.89, 14.33], [2.572, 6.232, 14.35], [2.59, 3.546, 14.378], [7.913, 6.251, 14.35], [3.928, 2.23, 16.275], [3.919, 7.588, 16.239], [3.913, 4.927, 16.265], [1.227, 2.242, 16.288], [1.242, 7.58, 16.232], [1.24, 4.904, 16.23], [6.587, 2.238, 16.217], [6.588, 7.586, 16.236], [6.595, 4.903, 16.239], [2.573, 0.896, 18.152], [2.573, 6.256, 18.156], [2.573, 3.578, 18.159], [7.919, 0.893, 18.163], [7.925, 6.252, 18.156], [7.923, 3.574, 18.18], [5.256, 0.898, 18.162], [5.255, 6.256, 18.161], [5.258, 3.572, 18.18], [1.247, 7.581, 20.09], [1.248, 4.922, 20.108], [1.238, 2.229, 20.097], [6.582, 7.584, 20.117], [6.596, 4.931, 20.037], [6.6, 2.227, 20.087], [3.908, 7.588, 20.112], [3.9, 4.927, 20.034], [3.908, 2.218, 20.049]]}, "structure_relaxed_in_r2scan": {"lattice_angstrom": [[8.015, 0.0, 0.0], [0.0, 8.015, 0.0], [3.707, 3.762, 36.854]], "species": ["Rh", "Rh", "Rh", "Rh", "Rh", "Rh", "Rh", "Rh", "Rh", "Rh", "Rh", "Rh", "Rh", "Rh", "Rh", "Rh", "Rh", "Rh", "Se", "Se", "Se", "Zn", "Se", "Zn", "Zn", "Se", "Se", "Se", "Se", "Zn", "Zn", "Zn", "Zn", "Se", "Se", "Se", "Se", "Zn", "Zn", "Zn", "Zn", "Se", "Se", "Se", "Se", "Zn", "Zn", "Zn", "Zn", "Se", "Se", "Se", "Se", "Zn", "Zn", "Zn", "Zn", "Se", "Se", "Se", "Se", "Zn", "Zn", "Zn", "Zn", "Se", "Se", "Se", "Se", "Zn", "Zn", "Zn", "Zn", "Se", "Se", "Se", "Se", "Rh", "Zn", "Zn", "Zn", "Se", "Se", "Se", "Rh", "Rh", "Rh", "Rh", "Rh", "Rh", "Rh", "Rh", "Rh", "Rh", "Rh", "Rh", "Rh", "Rh", "Rh", "Rh", "Rh", "Rh", "Rh", "Rh", "Rh", "Rh", "Rh", "Rh", "Rh", "Rh", "Rh", "Rh", "Rh", "Rh", "Rh", "Rh", "Rh", "Rh", "Rh", "Rh", "Rh", "Rh", "Rh", "Rh", "Rh", "Rh", "Rh", "Rh", "Rh"], "cartesian_positions_angstrom": [[1.54, 7.836, -14.902], [4.218, 7.815, -14.871], [4.219, 5.133, -14.842], [6.878, 7.814, -14.86], [4.226, 2.5, -14.824], [1.54, 2.479, -14.834], [6.868, 2.483, -14.813], [1.535, 5.117, -14.839], [6.865, 5.113, -14.812], [2.828, 6.529, -13.019], [0.244, 6.526, -13.003], [2.848, 1.099, -12.994], [0.214, 1.075, -12.968], [5.57, 1.096, -12.98], [2.858, 3.808, -12.875], [5.544, 6.509, -12.87], [0.229, 3.791, -12.807], [5.522, 3.824, -12.721], [7.104, 5.36, -11.339], [3.949, 5.4, -11.327], [4.186, 2.186, -11.331], [1.613, 7.694, -11.082], [0.109, 2.224, -10.903], [1.94, 2.191, -9.201], [6.156, 2.034, -9.288], [2.01, 7.922, -8.634], [6.013, 7.808, -8.647], [2.033, 4.344, -8.425], [5.982, 4.178, -8.411], [7.924, 7.99, -7.141], [4.139, 7.977, -7.129], [0.004, 4.042, -7.059], [3.999, 4.014, -7.017], [4.007, 6.041, -5.633], [3.998, 1.959, -5.683], [0.002, 6.047, -5.645], [0.007, 1.983, -5.693], [6.011, 2.004, -4.25], [6.011, 6.011, -4.25], [2.004, 2.004, -4.25], [2.004, 6.011, -4.25], [6.011, 4.007, -2.834], [6.011, 8.014, -2.834], [2.004, 4.007, -2.834], [2.004, 8.014, -2.834], [0.0, 8.014, -1.417], [0.0, 4.007, -1.417], [4.007, 8.014, -1.417], [4.007, 4.007, -1.417], [0.0, 2.004, 0.0], [0.0, 6.011, 0.0], [4.007, 2.004, 0.0], [4.007, 6.011, 0.0], [2.004, 6.011, 1.417], [2.004, 2.004, 1.417], [6.011, 6.011, 1.417], [6.011, 2.004, 1.417], [2.004, 8.014, 2.834], [2.004, 4.007, 2.834], [6.011, 8.014, 2.834], [6.011, 4.007, 2.834], [4.007, 4.007, 4.25], [4.007, 8.014, 4.25], [0.0, 4.007, 4.25], [0.0, 0.0, 4.25], [4.002, 5.998, 5.712], [3.975, 2.022, 5.649], [-0.012, 6.035, 5.718], [-0.0, 1.997, 5.621], [6.011, 1.989, 6.999], [1.972, 1.895, 7.065], [5.99, 6.198, 7.163], [2.01, 6.115, 7.154], [5.872, 0.18, 8.539], [6.171, 3.986, 8.44], [1.786, 3.941, 8.441], [1.962, 0.049, 8.602], [7.968, 3.655, 10.223], [3.841, 0.705, 10.052], [5.231, 3.342, 10.538], [2.63, 3.53, 10.612], [7.919, 1.248, 10.703], [0.153, 6.096, 10.802], [4.958, 6.245, 10.869], [6.595, 7.581, 12.264], [6.581, 4.906, 12.341], [1.258, 2.228, 12.414], [1.268, 7.572, 12.441], [3.911, 2.169, 12.339], [3.884, 4.853, 12.462], [6.585, 2.246, 12.421], [1.282, 4.865, 12.476], [3.859, 7.593, 12.455], [5.257, 0.898, 14.288], [2.576, 0.909, 14.316], [7.914, 3.561, 14.335], [5.247, 3.557, 14.322], [5.27, 6.235, 14.32], [7.912, 0.874, 14.325], [2.566, 6.229, 14.347], [2.587, 3.538, 14.357], [7.912, 6.24, 14.349], [3.921, 2.217, 16.247], [3.92, 7.573, 16.223], [3.916, 4.915, 16.241], [1.225, 2.225, 16.271], [1.237, 7.571, 16.244], [1.234, 4.888, 16.235], [6.578, 2.219, 16.216], [6.583, 7.569, 16.242], [6.583, 4.895, 16.237], [2.579, 0.889, 18.159], [2.578, 6.239, 18.163], [2.574, 3.568, 18.163], [7.919, 0.886, 18.178], [7.92, 6.232, 18.165], [7.919, 3.56, 18.186], [5.248, 0.892, 18.165], [5.243, 6.24, 18.172], [5.248, 3.556, 18.182], [1.248, 7.567, 20.099], [1.243, 4.91, 20.117], [1.242, 2.214, 20.109], [6.582, 7.568, 20.115], [6.59, 4.917, 20.062], [6.589, 2.221, 20.096], [3.901, 7.577, 20.128], [3.898, 4.909, 20.07], [3.907, 2.212, 20.09]]}}, {"contact_face": "(111)", "contact_strains_percent": [3.3, -0.6], "area_angstrom2": 96.3, "formula": "Rh105Se52Zn47", "electron_barrier_eV": 1.73, "hole_barrier_eV": 0.56, "interface_energy_J_per_m2": 1.38, "rough_electron_barriers_at_the_semiconductors_upper_and_lower_faces_from_the_field_in_its_middle_eV": [1.87, 1.58], "k_mesh": [4, 2, 1], "largest_force_eV_per_angstrom": 0.075, "relaxation_settled": true, "thickest_mixed_layer_angstrom": 0.0, "contact_atoms": 105, "contact_atoms_over_3.6_angstrom_from_the_semiconductors": 75, "structure_from_the_learned_potential": {"lattice_angstrom": [[-8.015, 0.0, 0.0], [-4.007, -12.022, 0.0], [3.273, 5.212, 38.364]], "species": ["Rh", "Rh", "Rh", "Rh", "Rh", "Rh", "Rh", "Rh", "Rh", "Rh", "Rh", "Rh", "Rh", "Rh", "Rh", "Rh", "Rh", "Rh", "Rh", "Rh", "Rh", "Rh", "Rh", "Rh", "Rh", "Rh", "Rh", "Rh", "Rh", "Rh", "Se", "Se", "Se", "Se", "Se", "Zn", "Zn", "Zn", "Zn", "Zn", "Zn", "Se", "Se", "Se", "Se", "Se", "Se", "Zn", "Zn", "Zn", "Zn", "Zn", "Zn", "Se", "Se", "Se", "Se", "Se", "Se", "Zn", "Zn", "Zn", "Zn", "Zn", "Zn", "Se", "Se", "Se", "Se", "Se", "Se", "Zn", "Zn", "Zn", "Zn", "Zn", "Zn", "Se", "Se", "Se", "Se", "Se", "Se", "Zn", "Zn", "Zn", "Zn", "Zn", "Zn", "Se", "Se", "Se", "Se", "Se", "Se", "Zn", "Zn", "Zn", "Zn", "Zn", "Zn", "Se", "Se", "Se", "Se", "Se", "Se", "Zn", "Zn", "Zn", "Zn", "Zn", "Zn", "Se", "Se", "Se", "Se", "Se", "Se", "Zn", "Zn", "Zn", "Zn", "Zn", "Se", "Se", "Se", "Se", "Se", "Rh", "Rh", "Rh", "Rh", "Rh", "Rh", "Rh", "Rh", "Rh", "Rh", "Rh", "Rh", "Rh", "Rh", "Rh", "Rh", "Rh", "Rh", "Rh", "Rh", "Rh", "Rh", "Rh", "Rh", "Rh", "Rh", "Rh", "Rh", "Rh", "Rh", "Rh", "Rh", "Rh", "Rh", "Rh", "Rh", "Rh", "Rh", "Rh", "Rh", "Rh", "Rh", "Rh", "Rh", "Rh", "Rh", "Rh", "Rh", "Rh", "Rh", "Rh", "Rh", "Rh", "Rh", "Rh", "Rh", "Rh", "Rh", "Rh", "Rh", "Rh", "Rh", "Rh", "Rh", "Rh", "Rh", "Rh", "Rh", "Rh", "Rh", "Rh", "Rh", "Rh", "Rh", "Rh"], "cartesian_positions_angstrom": [[-8.05, -5.892, -15.015], [-8.059, -10.718, -14.979], [-2.708, -5.932, -14.978], [-5.378, -5.919, -14.976], [-4.055, -3.485, -14.955], [-6.706, -8.32, -14.97], [-4.042, -8.318, -14.964], [-9.391, -8.314, -14.969], [-5.38, -10.756, -14.948], [-8.06, -1.116, -14.946], [-10.735, -10.746, -14.952], [-6.729, -3.514, -14.953], [-5.375, -1.118, -14.927], [-1.372, -3.497, -14.94], [-2.71, -1.116, -14.894], [-8.052, -9.067, -12.826], [-6.708, -6.728, -12.827], [-9.378, -6.728, -12.82], [-5.395, -9.133, -12.809], [-2.736, -4.351, -12.822], [-9.391, -11.545, -12.795], [-6.743, -11.53, -12.762], [-10.709, -9.136, -12.774], [-6.666, -1.976, -12.771], [-5.396, -4.309, -12.769], [-8.055, -4.31, -12.753], [-4.052, -6.789, -12.721], [-4.069, -1.93, -12.621], [-1.425, -1.957, -12.665], [-4.041, -11.569, -12.663], [-8.014, -5.92, -10.973], [-8.144, -10.54, -10.982], [-7.954, -1.224, -10.948], [-4.044, -5.165, -10.953], [-4.058, -9.927, -10.913], [-10.432, -7.525, -10.737], [-5.788, -7.648, -10.7], [-1.646, -3.54, -10.671], [-2.895, -1.063, -10.556], [-5.44, -2.54, -10.499], [-10.03, -10.188, -9.166], [-5.957, -4.028, -8.631], [-2.112, 0.026, -8.556], [-6.008, -8.245, -8.463], [-10.05, -7.963, -8.426], [-1.911, -4.19, -8.444], [-6.015, -0.344, -8.432], [-4.007, -3.938, -7.201], [-7.905, -3.899, -7.172], [-0.101, -0.105, -7.147], [-7.918, -7.911, -7.065], [-3.986, -0.029, -7.044], [-4.11, -7.981, -7.019], [-7.996, -5.934, -5.675], [-8.019, -2.01, -5.629], [-4.006, -5.956, -5.679], [-4.002, -2.027, -5.639], [-8.03, -9.982, -5.682], [-4.014, -10.067, -5.698], [-6.011, -10.018, -4.25], [-6.011, -6.011, -4.25], [-10.018, -10.018, -4.25], [-2.004, -6.011, -4.25], [-2.004, -2.004, -4.25], [-6.011, -2.004, -4.25], [-6.011, -8.014, -2.834], [-6.011, -4.007, -2.834], [-10.018, -8.014, -2.834], [-2.004, -4.007, -2.834], [-2.004, 0.0, -2.834], [-6.011, 0.0, -2.834], [0.0, 0.0, -1.417], [-4.007, -8.014, -1.417], [-4.007, 0.0, -1.417], [-8.014, -8.014, -1.417], [-8.014, -4.007, -1.417], [-4.007, -4.007, -1.417], [-4.007, -10.018, 0.0], [-4.007, -6.011, 0.0], [-8.014, -10.018, 0.0], [-8.014, -6.011, 0.0], [-8.014, -2.004, 0.0], [-4.007, -2.004, 0.0], [-6.011, -2.004, 1.417], [-10.018, -10.018, 1.417], [-2.004, -2.004, 1.417], [-6.011, -10.018, 1.417], [-6.011, -6.011, 1.417], [-2.004, -6.011, 1.417], [-6.011, 0.0, 2.834], [-10.018, -8.014, 2.834], [-2.004, 0.0, 2.834], [-6.011, -8.014, 2.834], [-6.011, -4.007, 2.834], [-2.004, -4.007, 2.834], [-4.007, -4.007, 4.25], [-4.007, 0.0, 4.25], [-8.014, -4.007, 4.25], [0.0, 0.0, 4.25], [-4.007, -8.014, 4.25], [-8.014, -8.014, 4.25], [-3.969, -2.02, 5.657], [-7.987, -9.996, 5.67], [-7.988, -2.029, 5.73], [-4.02, -10.019, 5.678], [-4.064, -6.003, 5.607], [-8.078, -6.006, 5.645], [-6.062, -6.087, 7.044], [-2.076, -5.906, 7.048], [-10.008, -9.99, 7.067], [-2.027, -2.106, 7.175], [-5.94, -2.123, 7.133], [-6.001, -10.016, 7.187], [-9.551, -12.001, 8.372], [-10.56, -7.912, 8.37], [-1.751, -0.069, 8.486], [-5.841, -4.171, 8.505], [-6.364, -7.983, 8.523], [-1.918, -4.085, 8.663], [-3.854, -4.72, 10.031], [-4.711, -7.416, 10.206], [-9.955, -6.943, 10.418], [-10.544, -11.767, 10.435], [-3.333, 0.102, 10.26], [-7.49, -5.586, 10.658], [-7.854, -2.219, 10.688], [-4.556, -2.281, 10.743], [-4.715, -10.178, 10.728], [-8.623, -9.395, 10.734], [-3.484, -6.217, 12.28], [-6.168, -1.456, 12.339], [-7.492, -3.888, 12.353], [-4.76, -3.91, 12.482], [-6.09, -6.284, 12.455], [-8.774, -11.09, 12.428], [-10.111, -8.63, 12.512], [-8.814, -6.232, 12.549], [-6.112, -11.037, 12.499], [-4.75, -8.603, 12.543], [-2.142, -3.833, 12.561], [-0.854, -1.384, 12.605], [-11.463, -11.014, 12.601], [-7.387, -8.617, 12.576], [-3.384, -1.378, 12.554], [-10.109, -11.896, 14.661], [-6.124, -4.643, 14.664], [-3.455, -4.671, 14.669], [-10.161, -7.055, 14.679], [-4.776, -7.023, 14.692], [-7.45, -2.244, 14.691], [-8.797, -4.642, 14.692], [-7.461, -11.84, 14.7], [-7.449, -7.036, 14.707], [-4.802, -2.24, 14.696], [-2.127, -2.263, 14.72], [-4.776, -11.84, 14.74], [-3.429, -9.419, 14.735], [-6.106, -9.44, 14.729], [-8.782, -9.466, 14.715], [-8.792, -7.856, 16.843], [-3.45, -7.868, 16.902], [-10.117, -10.28, 16.852], [-6.113, -7.848, 16.862], [-4.779, -10.252, 16.897], [-7.457, -0.639, 16.871], [-7.452, -10.265, 16.866], [-2.114, -0.656, 16.861], [-8.787, -3.062, 16.865], [-4.782, -0.67, 16.881], [-3.456, -3.067, 16.871], [-2.116, -5.472, 16.862], [-6.127, -3.065, 16.835], [-4.782, -5.444, 16.872], [-7.462, -5.451, 16.871], [-10.126, -8.689, 19.046], [-4.783, -8.676, 19.065], [-11.455, -11.091, 19.05], [-7.455, -8.675, 19.039], [-6.12, -11.084, 19.051], [-0.774, -1.467, 19.048], [-8.788, -11.096, 19.049], [-3.445, -1.483, 19.044], [-2.112, -3.875, 19.043], [-6.121, -1.478, 19.043], [-4.787, -3.885, 19.064], [-3.448, -6.275, 19.054], [-7.454, -3.879, 19.05], [-6.122, -6.287, 19.068], [-8.793, -6.288, 19.056], [-3.456, -9.501, 21.255], [-6.117, -9.506, 21.232], [-4.78, -11.899, 21.227], [-8.793, -9.501, 21.199], [-7.444, -11.906, 21.224], [-2.096, -2.293, 21.232], [-10.133, -11.9, 21.234], [-4.778, -2.274, 21.213], [-3.449, -4.702, 21.243], [-7.461, -2.301, 21.235], [-6.121, -4.697, 21.244], [-4.78, -7.096, 21.254], [-8.792, -4.717, 21.224], [-7.456, -7.116, 21.255], [-10.126, -7.115, 21.253]]}, "structure_relaxed_in_r2scan": {"lattice_angstrom": [[-8.015, 0.0, 0.0], [-4.007, -12.022, 0.0], [3.27, 5.181, 38.39]], "species": ["Rh", "Rh", "Rh", "Rh", "Rh", "Rh", "Rh", "Rh", "Rh", "Rh", "Rh", "Rh", "Rh", "Rh", "Rh", "Rh", "Rh", "Rh", "Rh", "Rh", "Rh", "Rh", "Rh", "Rh", "Rh", "Rh", "Rh", "Rh", "Rh", "Rh", "Se", "Se", "Se", "Se", "Se", "Zn", "Zn", "Zn", "Zn", "Zn", "Zn", "Se", "Se", "Se", "Se", "Se", "Se", "Zn", "Zn", "Zn", "Zn", "Zn", "Zn", "Se", "Se", "Se", "Se", "Se", "Se", "Zn", "Zn", "Zn", "Zn", "Zn", "Zn", "Se", "Se", "Se", "Se", "Se", "Se", "Zn", "Zn", "Zn", "Zn", "Zn", "Zn", "Se", "Se", "Se", "Se", "Se", "Se", "Zn", "Zn", "Zn", "Zn", "Zn", "Zn", "Se", "Se", "Se", "Se", "Se", "Se", "Zn", "Zn", "Zn", "Zn", "Zn", "Zn", "Se", "Se", "Se", "Se", "Se", "Se", "Zn", "Zn", "Zn", "Zn", "Zn", "Zn", "Se", "Se", "Se", "Se", "Se", "Se", "Zn", "Zn", "Zn", "Zn", "Zn", "Se", "Se", "Se", "Se", "Se", "Rh", "Rh", "Rh", "Rh", "Rh", "Rh", "Rh", "Rh", "Rh", "Rh", "Rh", "Rh", "Rh", "Rh", "Rh", "Rh", "Rh", "Rh", "Rh", "Rh", "Rh", "Rh", "Rh", "Rh", "Rh", "Rh", "Rh", "Rh", "Rh", "Rh", "Rh", "Rh", "Rh", "Rh", "Rh", "Rh", "Rh", "Rh", "Rh", "Rh", "Rh", "Rh", "Rh", "Rh", "Rh", "Rh", "Rh", "Rh", "Rh", "Rh", "Rh", "Rh", "Rh", "Rh", "Rh", "Rh", "Rh", "Rh", "Rh", "Rh", "Rh", "Rh", "Rh", "Rh", "Rh", "Rh", "Rh", "Rh", "Rh", "Rh", "Rh", "Rh", "Rh", "Rh", "Rh"], "cartesian_positions_angstrom": [[-8.06, -5.895, -15.03], [-8.072, -10.732, -15.005], [-2.717, -5.923, -14.983], [-5.387, -5.918, -14.979], [-4.058, -3.495, -14.974], [-6.719, -8.331, -14.982], [-4.05, -8.318, -14.968], [-9.396, -8.32, -14.978], [-5.39, -10.751, -14.953], [-8.06, -1.114, -14.968], [-10.739, -10.748, -14.958], [-6.734, -3.511, -14.97], [-5.38, -1.122, -14.932], [-1.383, -3.505, -14.963], [-2.721, -1.121, -14.908], [-8.059, -9.111, -12.845], [-6.731, -6.755, -12.828], [-9.375, -6.74, -12.825], [-5.397, -9.117, -12.788], [-2.736, -4.337, -12.814], [-9.38, -11.549, -12.787], [-6.75, -11.551, -12.753], [-10.726, -9.121, -12.774], [-6.683, -1.992, -12.79], [-5.399, -4.309, -12.782], [-8.051, -4.341, -12.774], [-4.056, -6.745, -12.726], [-4.078, -1.91, -12.614], [-1.418, -1.964, -12.697], [-4.052, -11.587, -12.672], [-8.014, -5.926, -10.966], [-8.124, -10.54, -10.97], [-7.953, -1.256, -10.936], [-4.067, -5.154, -10.964], [-4.071, -9.955, -10.944], [-10.425, -7.534, -10.741], [-5.77, -7.607, -10.692], [-1.609, -3.54, -10.675], [-2.907, -1.084, -10.535], [-5.43, -2.464, -10.477], [-9.979, -10.19, -9.075], [-5.953, -4.004, -8.645], [-2.118, 0.024, -8.552], [-5.995, -8.264, -8.475], [-10.045, -7.95, -8.426], [-1.911, -4.175, -8.451], [-6.023, -0.356, -8.41], [-4.016, -3.942, -7.194], [-7.9, -3.906, -7.167], [-0.118, -0.1, -7.123], [-7.898, -7.91, -7.056], [-3.981, -0.034, -7.021], [-4.113, -7.98, -7.009], [-7.992, -5.932, -5.682], [-8.019, -2.016, -5.632], [-4.006, -5.955, -5.684], [-4.0, -2.034, -5.637], [-8.028, -9.98, -5.687], [-4.015, -10.064, -5.7], [-6.011, -10.018, -4.25], [-6.011, -6.011, -4.25], [-10.018, -10.018, -4.25], [-2.004, -6.011, -4.25], [-2.004, -2.004, -4.25], [-6.011, -2.004, -4.25], [-6.011, -8.014, -2.834], [-6.011, -4.007, -2.834], [-10.018, -8.014, -2.834], [-2.004, -4.007, -2.834], [-2.004, 0.0, -2.834], [-6.011, 0.0, -2.834], [0.0, 0.0, -1.417], [-4.007, -8.014, -1.417], [-4.007, 0.0, -1.417], [-8.014, -8.014, -1.417], [-8.014, -4.007, -1.417], [-4.007, -4.007, -1.417], [-4.007, -10.018, 0.0], [-4.007, -6.011, 0.0], [-8.014, -10.018, 0.0], [-8.014, -6.011, 0.0], [-8.014, -2.004, 0.0], [-4.007, -2.004, 0.0], [-6.011, -2.004, 1.417], [-10.018, -10.018, 1.417], [-2.004, -2.004, 1.417], [-6.011, -10.018, 1.417], [-6.011, -6.011, 1.417], [-2.004, -6.011, 1.417], [-6.011, 0.0, 2.834], [-10.018, -8.014, 2.834], [-2.004, 0.0, 2.834], [-6.011, -8.014, 2.834], [-6.011, -4.007, 2.834], [-2.004, -4.007, 2.834], [-4.007, -4.007, 4.25], [-4.007, 0.0, 4.25], [-8.014, -4.007, 4.25], [0.0, 0.0, 4.25], [-4.007, -8.014, 4.25], [-8.014, -8.014, 4.25], [-3.962, -2.021, 5.66], [-7.976, -9.997, 5.667], [-7.989, -2.032, 5.724], [-4.02, -10.019, 5.673], [-4.06, -6.001, 5.602], [-8.073, -6.007, 5.638], [-6.059, -6.086, 7.019], [-2.069, -5.912, 7.03], [-10.003, -9.991, 7.041], [-2.018, -2.105, 7.16], [-5.946, -2.134, 7.108], [-5.996, -10.012, 7.169], [-9.562, -12.01, 8.343], [-10.552, -7.921, 8.342], [-1.726, -0.06, 8.477], [-5.839, -4.173, 8.494], [-6.362, -7.973, 8.514], [-1.898, -4.091, 8.648], [-3.846, -4.744, 10.006], [-4.758, -7.373, 10.212], [-9.991, -6.949, 10.398], [-10.509, -11.763, 10.421], [-3.269, 0.078, 10.274], [-7.482, -5.568, 10.674], [-7.863, -2.234, 10.69], [-4.506, -2.288, 10.714], [-4.726, -10.15, 10.739], [-8.632, -9.39, 10.709], [-3.494, -6.199, 12.266], [-6.15, -1.439, 12.335], [-7.487, -3.882, 12.38], [-4.763, -3.861, 12.5], [-6.112, -6.273, 12.483], [-8.782, -11.048, 12.432], [-10.104, -8.617, 12.515], [-8.825, -6.229, 12.543], [-6.11, -11.018, 12.514], [-4.764, -8.59, 12.542], [-2.147, -3.818, 12.571], [-0.832, -1.39, 12.618], [-11.469, -11.001, 12.584], [-7.43, -8.622, 12.59], [-3.396, -1.363, 12.557], [-10.114, -11.872, 14.673], [-6.122, -4.622, 14.676], [-3.449, -4.649, 14.685], [-10.15, -7.044, 14.687], [-4.77, -7.008, 14.688], [-7.452, -2.24, 14.706], [-8.804, -4.635, 14.712], [-7.465, -11.832, 14.702], [-7.453, -7.025, 14.722], [-4.806, -2.224, 14.708], [-2.127, -2.234, 14.726], [-4.783, -11.824, 14.742], [-3.426, -9.424, 14.731], [-6.108, -9.416, 14.733], [-8.781, -9.447, 14.741], [-8.791, -7.858, 16.878], [-3.448, -7.878, 16.906], [-10.131, -10.286, 16.875], [-6.122, -7.854, 16.882], [-4.788, -10.258, 16.9], [-7.458, -0.651, 16.89], [-7.453, -10.278, 16.888], [-2.118, -0.659, 16.877], [-8.799, -3.061, 16.885], [-4.789, -0.662, 16.889], [-3.457, -3.069, 16.889], [-2.129, -5.479, 16.886], [-6.13, -3.068, 16.866], [-4.786, -5.455, 16.875], [-7.467, -5.465, 16.884], [-10.134, -8.696, 19.064], [-4.784, -8.686, 19.075], [-11.464, -11.097, 19.063], [-7.454, -8.677, 19.056], [-6.121, -11.085, 19.064], [-0.785, -1.477, 19.06], [-8.794, -11.104, 19.054], [-3.448, -1.49, 19.055], [-2.117, -3.884, 19.064], [-6.125, -1.486, 19.055], [-4.793, -3.892, 19.065], [-3.454, -6.29, 19.065], [-7.46, -3.88, 19.063], [-6.126, -6.284, 19.07], [-8.799, -6.296, 19.072], [-3.447, -9.513, 21.259], [-6.123, -9.508, 21.246], [-4.789, -11.926, 21.241], [-8.793, -9.52, 21.209], [-7.444, -11.922, 21.226], [-2.108, -2.301, 21.248], [-10.135, -11.917, 21.231], [-4.78, -2.307, 21.223], [-3.446, -4.719, 21.248], [-7.456, -2.302, 21.242], [-6.128, -4.706, 21.244], [-4.786, -7.124, 21.262], [-8.797, -4.729, 21.248], [-7.454, -7.116, 21.253], [-10.133, -7.114, 21.256]]}}, {"contact_face": "(110)", "contact_strains_percent": [5.5, -0.6], "area_angstrom2": 64.2, "formula": "Rh58Se36Zn31", "electron_barrier_eV": 1.74, "hole_barrier_eV": 0.55, "interface_energy_J_per_m2": 1.3, "rough_electron_barriers_at_the_semiconductors_upper_and_lower_faces_from_the_field_in_its_middle_eV": [1.57, 1.92], "k_mesh": [4, 4, 1], "largest_force_eV_per_angstrom": 0.118, "relaxation_settled": true, "thickest_mixed_layer_angstrom": 1.8, "contact_atoms": 58, "contact_atoms_over_3.6_angstrom_from_the_semiconductors": 29, "structure_from_the_learned_potential": {"lattice_angstrom": [[8.015, 0.0, 0.0], [0.0, 8.015, 0.0], [2.079, 3.957, 36.499]], "species": ["Rh", "Rh", "Rh", "Rh", "Rh", "Rh", "Zn", "Rh", "Rh", "Rh", "Rh", "Rh", "Zn", "Rh", "Rh", "Rh", "Rh", "Rh", "Se", "Se", "Se", "Se", "Zn", "Zn", "Se", "Se", "Se", "Se", "Zn", "Zn", "Zn", "Zn", "Se", "Se", "Se", "Se", "Zn", "Zn", "Zn", "Zn", "Se", "Se", "Se", "Se", "Zn", "Zn", "Zn", "Zn", "Se", "Se", "Se", "Se", "Zn", "Zn", "Zn", "Zn", "Se", "Se", "Se", "Se", "Zn", "Zn", "Zn", "Zn", "Se", "Se", "Se", "Se", "Zn", "Zn", "Zn", "Zn", "Se", "Se", "Se", "Se", "Zn", "Zn", "Rh", "Se", "Se", "Se", "Se", "Rh", "Rh", "Rh", "Rh", "Rh", "Zn", "Rh", "Rh", "Rh", "Rh", "Rh", "Rh", "Rh", "Rh", "Rh", "Rh", "Rh", "Rh", "Rh", "Rh", "Rh", "Rh", "Rh", "Rh", "Rh", "Rh", "Rh", "Rh", "Rh", "Rh", "Rh", "Rh", "Rh", "Rh", "Rh", "Rh", "Rh", "Rh", "Rh", "Rh", "Rh", "Rh"], "cartesian_positions_angstrom": [[6.004, 6.732, -14.978], [2.005, 4.066, -14.95], [2.003, 1.403, -14.939], [5.991, 1.377, -14.937], [2.016, 6.718, -14.9], [6.009, 4.055, -14.856], [0.044, 0.061, -13.659], [4.017, 5.397, -13.602], [3.971, 0.059, -13.607], [0.008, 5.423, -13.584], [4.027, 2.747, -13.545], [7.978, 2.724, -13.551], [1.989, 4.017, -12.413], [6.038, 6.896, -12.371], [1.989, 1.3, -12.298], [6.022, 4.149, -12.208], [5.996, 1.4, -12.233], [2.049, 6.606, -12.147], [4.202, 5.922, -11.201], [3.961, 2.083, -11.172], [7.873, 5.904, -11.162], [0.026, 2.155, -11.136], [2.001, 6.107, -9.344], [6.024, 1.917, -9.258], [2.014, 3.901, -8.578], [6.006, 4.129, -8.546], [2.005, 0.246, -8.493], [6.012, 7.765, -8.461], [0.013, 4.011, -7.135], [3.999, 4.011, -7.121], [3.999, 8.014, -7.073], [0.013, -0.003, -7.072], [4.001, 5.999, -5.649], [4.008, 2.017, -5.652], [0.006, 5.995, -5.652], [-0.002, 2.019, -5.656], [6.011, 2.004, -4.25], [6.011, 6.011, -4.25], [2.004, 2.004, -4.25], [2.004, 6.011, -4.25], [6.011, 4.007, -2.834], [6.011, 8.014, -2.834], [2.004, 4.007, -2.834], [2.004, 8.014, -2.834], [0.0, 8.014, -1.417], [0.0, 4.007, -1.417], [4.007, 8.014, -1.417], [4.007, 4.007, -1.417], [0.0, 2.004, 0.0], [0.0, 6.011, 0.0], [4.007, 2.004, 0.0], [4.007, 6.011, 0.0], [2.004, 6.011, 1.417], [2.004, 2.004, 1.417], [6.011, 6.011, 1.417], [6.011, 2.004, 1.417], [2.004, 8.014, 2.834], [2.004, 4.007, 2.834], [6.011, 8.014, 2.834], [6.011, 4.007, 2.834], [4.007, 4.007, 4.25], [4.007, 8.014, 4.25], [0.0, 4.007, 4.25], [0.0, 0.0, 4.25], [4.007, 5.974, 5.669], [4.007, 2.039, 5.669], [-0.01, 5.996, 5.667], [-0.01, 2.018, 5.668], [1.994, 6.026, 7.089], [1.994, 1.991, 7.09], [6.009, 6.01, 7.114], [6.009, 2.007, 7.113], [2.27, 8.015, 8.435], [5.804, 0.001, 8.46], [1.822, 4.008, 8.617], [6.141, 4.008, 8.64], [0.033, 8.011, 9.049], [3.97, 4.011, 9.68], [8.061, 4.004, 10.514], [0.083, 1.662, 10.962], [0.082, 6.347, 10.967], [4.038, 1.955, 11.21], [4.038, 6.062, 11.209], [2.032, 4.007, 12.324], [6.138, 1.361, 12.349], [6.138, 6.656, 12.355], [2.018, 6.694, 12.386], [2.017, 1.318, 12.383], [6.188, 4.008, 12.387], [4.08, 2.687, 13.592], [4.083, 5.327, 13.59], [0.111, 2.678, 13.669], [4.097, 0.0, 13.656], [0.111, 5.34, 13.676], [0.061, 0.001, 13.677], [2.113, 4.011, 14.936], [6.076, 1.35, 14.972], [6.078, 6.668, 14.978], [6.074, 4.009, 14.968], [2.087, 6.688, 15.012], [2.088, 1.331, 15.008], [4.09, 2.68, 16.288], [0.065, 2.682, 16.278], [4.091, 5.341, 16.276], [0.066, 5.338, 16.291], [4.062, 0.002, 16.286], [0.086, 0.003, 16.289], [2.09, 4.012, 17.577], [6.074, 4.012, 17.639], [2.074, 6.679, 17.619], [6.092, 6.682, 17.594], [2.077, 1.343, 17.612], [6.09, 1.339, 17.585], [0.084, 5.354, 18.928], [4.07, 5.349, 18.951], [0.058, 0.004, 18.975], [4.1, 0.006, 18.909], [0.085, 2.673, 18.912], [4.069, 2.682, 18.962], [6.083, 6.687, 20.271], [2.074, 6.683, 20.286], [6.084, 1.339, 20.247], [2.079, 1.34, 20.269], [6.097, 4.015, 20.267], [2.056, 4.014, 20.255]]}, "structure_relaxed_in_r2scan": {"lattice_angstrom": [[8.015, 0.0, 0.0], [0.0, 8.015, 0.0], [2.084, 3.968, 36.502]], "species": ["Rh", "Rh", "Rh", "Rh", "Rh", "Rh", "Zn", "Rh", "Rh", "Rh", "Rh", "Rh", "Zn", "Rh", "Rh", "Rh", "Rh", "Rh", "Se", "Se", "Se", "Se", "Zn", "Zn", "Se", "Se", "Se", "Se", "Zn", "Zn", "Zn", "Zn", "Se", "Se", "Se", "Se", "Zn", "Zn", "Zn", "Zn", "Se", "Se", "Se", "Se", "Zn", "Zn", "Zn", "Zn", "Se", "Se", "Se", "Se", "Zn", "Zn", "Zn", "Zn", "Se", "Se", "Se", "Se", "Zn", "Zn", "Zn", "Zn", "Se", "Se", "Se", "Se", "Zn", "Zn", "Zn", "Zn", "Se", "Se", "Se", "Se", "Zn", "Zn", "Rh", "Se", "Se", "Se", "Se", "Rh", "Rh", "Rh", "Rh", "Rh", "Zn", "Rh", "Rh", "Rh", "Rh", "Rh", "Rh", "Rh", "Rh", "Rh", "Rh", "Rh", "Rh", "Rh", "Rh", "Rh", "Rh", "Rh", "Rh", "Rh", "Rh", "Rh", "Rh", "Rh", "Rh", "Rh", "Rh", "Rh", "Rh", "Rh", "Rh", "Rh", "Rh", "Rh", "Rh", "Rh", "Rh"], "cartesian_positions_angstrom": [[6.009, 6.728, -14.995], [2.018, 4.053, -14.996], [2.013, 1.393, -14.951], [6.002, 1.354, -14.973], [2.025, 6.705, -14.931], [6.033, 4.042, -14.892], [0.053, 0.038, -13.672], [4.038, 5.362, -13.594], [3.97, 0.04, -13.595], [0.014, 5.427, -13.63], [4.044, 2.739, -13.578], [8.015, 2.675, -13.622], [2.004, 4.034, -12.483], [6.027, 6.822, -12.396], [1.992, 1.342, -12.284], [6.168, 4.076, -12.18], [5.997, 1.341, -12.334], [2.018, 6.658, -12.19], [4.14, 5.96, -11.24], [4.02, 2.082, -11.235], [7.867, 5.886, -11.21], [-0.081, 2.19, -11.21], [1.99, 6.108, -9.274], [6.014, 1.941, -8.976], [2.003, 3.888, -8.6], [6.001, 4.185, -8.541], [1.996, 0.265, -8.505], [6.005, 7.743, -8.462], [0.021, 4.027, -7.12], [3.975, 4.026, -7.11], [3.981, 8.009, -7.062], [0.014, -0.006, -7.058], [3.994, 6.003, -5.65], [4.008, 2.022, -5.665], [0.011, 6.0, -5.651], [-0.004, 2.025, -5.667], [6.011, 2.004, -4.25], [6.011, 6.011, -4.25], [2.004, 2.004, -4.25], [2.004, 6.011, -4.25], [6.011, 4.007, -2.834], [6.011, 8.014, -2.834], [2.004, 4.007, -2.834], [2.004, 8.014, -2.834], [0.0, 8.014, -1.417], [0.0, 4.007, -1.417], [4.007, 8.014, -1.417], [4.007, 4.007, -1.417], [0.0, 2.004, 0.0], [0.0, 6.011, 0.0], [4.007, 2.004, 0.0], [4.007, 6.011, 0.0], [2.004, 6.011, 1.417], [2.004, 2.004, 1.417], [6.011, 6.011, 1.417], [6.011, 2.004, 1.417], [2.004, 8.014, 2.834], [2.004, 4.007, 2.834], [6.011, 8.014, 2.834], [6.011, 4.007, 2.834], [4.007, 4.007, 4.25], [4.007, 8.014, 4.25], [0.0, 4.007, 4.25], [0.0, 0.0, 4.25], [3.999, 5.97, 5.676], [3.998, 2.044, 5.676], [-0.027, 6.0, 5.67], [-0.027, 2.015, 5.67], [1.977, 6.039, 7.074], [1.977, 1.973, 7.074], [5.994, 6.008, 7.122], [5.994, 2.005, 7.122], [2.26, 8.013, 8.44], [5.772, -0.001, 8.47], [1.778, 4.006, 8.61], [6.144, 4.006, 8.667], [0.01, 8.012, 9.004], [3.936, 4.008, 9.618], [8.099, 4.005, 10.595], [0.095, 1.645, 10.969], [0.094, 6.365, 10.972], [4.032, 1.996, 11.216], [4.031, 6.019, 11.216], [2.092, 4.009, 12.324], [6.127, 1.354, 12.347], [6.127, 6.664, 12.349], [2.038, 6.714, 12.376], [2.038, 1.302, 12.375], [6.147, 4.009, 12.42], [4.104, 2.681, 13.613], [4.106, 5.336, 13.61], [0.124, 2.693, 13.624], [4.116, 0.001, 13.624], [0.123, 5.327, 13.629], [0.064, 0.003, 13.66], [2.129, 4.009, 14.942], [6.11, 1.352, 14.968], [6.113, 6.666, 14.97], [6.116, 4.009, 14.981], [2.1, 6.697, 14.994], [2.101, 1.32, 14.993], [4.112, 2.673, 16.278], [0.091, 2.678, 16.27], [4.114, 5.346, 16.273], [0.089, 5.338, 16.276], [4.08, 0.001, 16.262], [0.103, 0.002, 16.286], [2.104, 4.009, 17.558], [6.088, 4.008, 17.638], [2.085, 6.676, 17.601], [6.108, 6.684, 17.583], [2.083, 1.342, 17.6], [6.106, 1.332, 17.578], [0.102, 5.349, 18.908], [4.085, 5.337, 18.939], [0.077, 0.002, 18.946], [4.132, -0.0, 18.885], [0.1, 2.674, 18.897], [4.089, 2.678, 18.944], [6.108, 6.688, 20.24], [2.102, 6.682, 20.245], [6.108, 1.328, 20.23], [2.106, 1.34, 20.242], [6.113, 4.008, 20.254], [2.084, 4.01, 20.232]]}}], "notes_on_the_results": {"notes": ["in cells 1, 2 and 3 the two interfaces together are rich in the semiconductor's anions, as the search could choose among a face's endings and add atoms; a real contact with fewer to draw on could have another barrier", "in 1 of its 3 cells the two crystals have mixed, so the interface isn't abrupt: the barrier there is that of the mixed layer found, and not of the contact's own crystal and face, and the interface energy includes the heat of that reaction, as far as this thin cell and short search let it go", "the search could add or remove atoms at the chemical potentials given, as if from a reservoir, and the interface energy includes what that gained; had the two crystals been their only source, with pure elements left over, the same cells would give 1.79 J/m², or less if those elements reacted in turn", "the calculated gap is 0.2 to 0.4 eV narrower than the measured one"]}, "run_times": ["structure search with the learned potential PET-MAD, 6 runs (125 to 204 atoms): 679 to 1,087 s each on 16 vCPUs (AMD EPYC).", "r²SCAN relaxation in our DFT code, 2 runs (125 to 129 atoms): 378 to 486 s each on 16 vCPUs (Intel Xeon).", "r²SCAN single point in our DFT code (129 atoms): 1,039 s on 16 vCPUs (AMD EPYC).", "r²SCAN relaxation in our DFT code (204 atoms): 215 s on 60 vCPUs (AMD EPYC).", "r²SCAN single point in our DFT code (204 atoms): 168 s on 60 vCPUs (AMD EPYC).", "r²SCAN single point in our DFT code (125 atoms): 307 s on 16 vCPUs (AMD EPYC)."]}